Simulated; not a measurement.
{"formula": "NaHgPaCl6", "space_group": "P-31c", "property": "relaxed structure and formation energy", "method": {"name": "r²SCAN+rVV10", "program": "dft", "known_error": "On compounds of Pa to Cm in our tests, with or without rVV10, it missed over 50 measured formation enthalpies by 0.07 to 0.08 eV per atom and 147 volumes by 2.2% on average. Its competing phases and elements may have used any of our builds. Put on one zero, their energies agreed within 0.13 meV per atom in nine of ten, but about one magnetic run in fifty ended in another state."}, "notes": ["The values with spin–orbit coupling rest on a further run, with no atom moved. All the others leave it out. With Pa to Cm we haven't tested the coupling's effect on the formation energy against measurement, and it can differ much between functionals and between programs.", "The hull is built from a list of measured and predicted phases of these elements, in the same method. Most of those were relaxed by a learned potential and then loosely by DFT, which in a few left the potential's cell as it was.", "In our tests the cohesive energies of Th to Cm missed by up to 1 eV per atom.", "Our list of phases has no other structure of this formula, so none was compared.", "Few compounds of Pa have been made, so a missing competing phase is likelier than usual.", "Protactinium has no stable isotope, so this crystal is radioactive.", "Where empty 5f levels set the gap, that in r²SCAN+rVV10 can be far narrower than a hybrid functional's, and we haven't tested it against measurement.", "With spin–orbit coupling a gap in r²SCAN+rVV10 is usually too narrow, so it needn't be nearer the real one than the gap without."], "values": {"formation_energy_eV_per_atom": -1.854, "energy_above_hull_meV_per_atom": 90, "cohesive_energy_eV_per_atom": 3.7, "band_gap_eV": 1.15, "gap_is_direct": true, "least_direct_gap_eV": 1.15, "density_g_per_cm3": 3.37, "volume_Å3_per_atom": 36.52, "magnetic_order": "none", "formation_energy_with_spin_orbit_eV_per_atom": -1.853, "band_gap_with_spin_orbit_eV": 1.01, "least_direct_gap_with_spin_orbit_eV": 1.01, "dimensions_of_bonding": 3, "is_polar": false, "nearest_neighbours_Å": {"Pa–Cl": 2.56, "Na–Cl": 2.77, "Hg–Cl": 3.53}, "neighbours": {"Na": "6 Cl at 2.77 Å [NaCl₆ octahedron, angles 80 to 94°]", "Hg": "6 Cl at 3.53 Å", "Pa": "6 Cl at 2.56 Å [PaCl₆ octahedron]", "Cl": "1 Pa at 2.56 Å, 1 Na at 2.77 Å and 1 Hg at 3.53 Å"}, "shortest_distances_of_other_pairs_Å": {"Na–Pa": 3.96}, "lowest_mixture_of_other_formulas": [{"formula": "NaPaCl6", "space_group": "R-3", "share_of_atoms": 0.889, "formation_energy_eV_per_atom": -2.188, "structure_is_by_analogy": true}, {"formula": "Hg", "share_of_atoms": 0.111}], "energy_above_that_mixture_meV_per_atom": 90}, "structure": {"cell": {"a": 6.863, "c": 16.113}, "sites": [["Na", "2c", "1/3", "2/3", 0.25], ["Hg", "2b", 0, 0, 0], ["Pa", "2d", "2/3", "1/3", 0.25], ["Cl", "12i", 0.0238, 0.3662, 0.6588]], "relaxed_in": "r²SCAN+rVV10", "before_relaxation": {"source": "a calculated one from the Alexandria database", "space_group": "P-31c", "cell": {"a": 7.143, "c": 17.984}, "sites": [["Na", "2c", "1/3", "2/3", 0.25], ["Hg", "2b", 0, 0, 0], ["Pa", "2d", "2/3", "1/3", 0.25], ["Cl", "12i", 0.0327, 0.379, 0.6682]]}}, "notes_on_the_results": {"notes": ["DFT reaches this structure both by itself and after a learned potential has taken the relaxation's first steps. No distortion of lower symmetry was looked for, except any that an order of spins or orbitals brings, so the crystal may be unstable against one.", "Through its 6 Cl, Na shares edges with 3 Pa, and corners with 6 Hg. Through its 6 Cl, Hg shares corners with 6 Na and 6 Pa. Through its 6 Cl, Pa shares edges with 3 Na, and corners with 6 Hg.", "The crystal's strongest bonds, judged by their lengths, formed layers before its relaxation, and now form a three-dimensional network. A bond that joins them, Hg–Cl, has shortened from 3.99 to 3.53 Å.", "The formation energy is relative to bcc Na, solid Hg, tetragonal Pa and Cl₂ molecules.", "No moments survive from a start with parallel spins.", "The band gap is direct, at Γ. The conduction bands are as low at M, to within 0.01 eV."]}, "run_times": {"relaxation_and_ground_state": ["The learned potential PET-MAD, first guess at the structure, which DFT may not use (18 atoms): 15 s on 4 vCPUs (AMD EPYC).", "r²SCAN+rVV10 single point (18 atoms, 32 k-points, spin-polarised): 21 s on 16 vCPUs (Intel Xeon).", "r²SCAN+rVV10 single point, 2 runs (18 atoms, 12 k-points): 17 s and 33 s (spin-polarised) on 4 vCPUs (Intel Xeon).", "r²SCAN+rVV10 relaxation, 4 runs (18 atoms): from 8 s (75 k-points, 2 steps) to 23 s (48 k-points, 8 steps) on 16 vCPUs (Intel Xeon), summing to 54 s.", "r²SCAN+rVV10 single point with band energies, 2 runs (18 atoms, 32 k-points): 8 s (bands at 23 k-points) and 16 s (bands at 29 k-points) on 16 vCPUs.", "r²SCAN+rVV10+SOC single point with band energies, 2 runs (18 atoms, 12 k-points): 24 s (bands at 9 k-points) and 27 s (with a search for the band edges over many further k-points) on 16 vCPUs (Intel Xeon).", "Together these used 44 vCPU-minutes."]}}